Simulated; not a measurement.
{"fragment": "RuCp2", "formula": "RuC10H10", "covered_by": "H*, 12 in the cell, or 7.5 a nm²", "abbreviations": {"Cp": "cyclopentadienyl, C5H5"}, "face": "Ru(0001)", "about": "Part of a network of reactions for the thermal atomic layer deposition of Ru on itself. The slab was cut from the crystal at rev-vdW-DF2's lattice (a = 2.711, c = 4.276 Å), and is 6.4 Å thick, with its lowest 50% of atoms held. In rev-vdW-DF2's tests of this slab with Cl, CO and an adatom, a finer k-mesh than the energies' moved an energy of adsorption by up to 0.01 eV (0.5%), a wider cell (where the site was the same) by 0.01 eV (0.6%), and more held layers by 0.07 eV (3.3%), where the percentages are of those energies' mean size.", "method": "Plane-wave PAW DFT in our DFT code. rev-vdW-DF2 made the structures and vibrations, from starts that learned potentials proposed, and r²SCAN+rVV10, optB88-vdW and RPBE are single points on those structures. optB88-vdW is close kin to rev-vdW-DF2, so their agreement shows little. RPBE has no dispersion, so it binds large fragments too weakly, to the slab and to each other. A star marks what is adsorbed. Energies are electronic, with no zero-point energy unless they say so. PET-MAD ran with D3 dispersion. The slab is Ru100, with its lowest 50 atoms held, in a cell of 1.59 nm² by 27.5 Å, with a dipole correction. Its k-mesh is 2×2 shifted for structures and 3×3 shifted for energies, which are extrapolated from a Gaussian smearing of 0.2 eV. Each energy had a search for lower electronic states. rev-vdW-DF2's also tested for a magnet, and the other methods have spin only where it found one. In a bond or a structure the slab's atoms are marked (s) and the layer's (l), and z is from the slab's highest atom under the layer alone. Atoms count as bonded within 1.22 times the sum of their covalent radii plus 0.1 Å, and hollows of different stacking aren't told apart. Wavenumbers are with the slab held still, so by the reduced mass the stretch of a bond to one of its atoms is too low, by up to about half where that atom is much the lighter. The layer is held still too, so the stretch of a heavy atom's bond to one of its light atoms can be several times too low. The layer's copies are spectators, and whatever the equation names is added to them. Every structure has that same count, which stay whole on the slab but are arranged anew, and its energy is taken against the layer alone, as its own search arranged it, which needn't be the lowest way. What is added can squeeze the spectators into the rest of a small cell, which can cost more than on a wide face at this coverage. Only a metal atom that is added, bare or in a complex, may bond to spectators, and not if one of its ligands is their like. Any other bond to one counts as another species, and so as another step. Whether such a layer would form, or last at a process's temperature, isn't tested here.", "the_layer_alone_in_rev-vdW-DF2": {"copies_by_their_bonds": {"H to 3 Ru": 12}}, "known_errors": ["Against 9 binding energies of H, O and small molecules on Ru, Rh and Ir, derived from measurements, the mean absolute error was 0.33 eV (29% of the mean size) in rev-vdW-DF2, 0.49 (43%) in r²SCAN+rVV10, 0.33 (29%) in optB88-vdW and 0.29 (25%) in RPBE. In rev-vdW-DF2, all of them were too strong. RPBE's error is mostly that of NH₃ and two alkanes, which it binds too weakly or not at all. In rev-vdW-DF2, 7 differences between them of over 0.2 eV (0.61 on average) were 25% off, and 100% had the right sign. So rev-vdW-DF2 missed our pass mark (0.2 eV and 25%, with differences under 50% off and 85% right in sign). Trends between faces are barely tested. No measured case had a halogen, a precursor or a large ligand, or was on Mo or a compound.", "In all 26 whole reactions that were checked against tabulated enthalpies (of metal halides, carbonyls and RuO₄), all four methods put the way from the gaseous precursor to the film too far uphill, by a mean 1.6 to 1.9 eV a molecule (47% to 57% of the mean size). Their spread doesn't show this error, and how it's shared among the steps is unknown.", "That check is of clean faces. Among spectators only two values were checked, water's binding among O on Ru and CO's barrier to burning among O on Rh (with 0.44 of a layer, against the measured 0.5), and the mean absolute error was 0.18 eV (20% of the mean size) in rev-vdW-DF2, 0.33 (37%) in r²SCAN+rVV10, 0.18 (21%) in optB88-vdW and 0.27 (30%) in RPBE. These are too few for a pass.", "A lower arrangement may exist. A fragment that is no step's reactant has seldom had such a start.", "Of 161 random states and tops on covered faces, a search twice as long from another seed found one lower by over 0.1 eV for 29 (18%), by 1.12 eV at most, and only a higher one for 25. It found one for 1 of the 2 that had none.", "In 14 random cases with no spin in the narrower cells, VASP's r²SCAN+rVV10 gave the saddles' heights over their two ends within 0.008 eV of this program's on average (1.0% of their mean size), and 0.04 eV at worst."], "search": "The learned potential PET-MAD relaxed 56 starts, and then 32 changes to the lowest. The starts brought the free molecule down onto the layer or into a hole in it, or took its poses from the clean face, so a lower form may lie behind a barrier. Another learned potential relaxed the lowest again. DFT relaxed 5 of the proposed structures.", "reaction": "RuCp2(g) → RuCp2*", "its_energy_eV": {"covered": {"rev-vdW-DF2": -1.03, "r²SCAN+rVV10": -1.34, "optB88-vdW": -0.99, "RPBE": 0.65, "range": "1.99 eV, 199% of their mean size (0.35 eV without RPBE)", "signs": "differ, but only by RPBE's"}, "clean": {"rev-vdW-DF2": -1.12, "r²SCAN+rVV10": -1.43, "optB88-vdW": -1.06, "RPBE": 0.53}}, "rise_from_the_clean_face_eV": {"rev-vdW-DF2": 0.09, "r²SCAN+rVV10": 0.09, "optB88-vdW": 0.07, "RPBE": 0.12, "range": "0.05 eV, of values near zero (0.02 eV without RPBE)", "signs": "agree"}, "in_rev-vdW-DF2": {"bonded": "C to 1 Ru (×3)", "bonded_on_the_clean_face": "C to 1 Ru (×3)", "bonds_to_the_slab_Å": {"C14–Ru(s)": [2.48], "C16–Ru(s)": [2.47], "C20–Ru(s)": [2.38]}, "own_bonds_Å": {"Ru1–C2": 2.18, "Ru1–C4": 2.18, "C2–C4": 1.44, "Ru1–C6": 2.18, "C4–C6": 1.43, "Ru1–C8": 2.18, "C6–C8": 1.43, "Ru1–C10": 2.18, "C2–C10": 1.43, "C8–C10": 1.44, "Ru1–C12": 2.21, "Ru1–C14": 2.21, "C12–C14": 1.46, "Ru1–C16": 2.21, "C14–C16": 1.46, "Ru1–C18": 2.21, "C16–C18": 1.46, "Ru1–C20": 2.2, "C12–C20": 1.46, "C18–C20": 1.46}, "bader_charge_e": 0.09, "bader_charges_e": {"Ru1": 0.63, "C2": -0.1, "C4": -0.1, "C6": -0.09, "C8": -0.1, "C10": -0.1, "C12": -0.16, "C14": -0.18, "C16": -0.18, "C18": -0.16, "C20": -0.2}, "work_function_eV": {"the_layer_alone": 5.31, "with_it": 3.99}, "wavenumbers_cm-1": "25 36 41 62 67 75 80 160 166 319 355 368 391 424 426 497 508 576 576 722 752 763 775 776 807 808 814 822 825 828 830 882 883 935 937 986 990 1000 1005 1008 1039 1040 1098 1206 1240 1263 1266 1324 1330 1344 1344 1397 1398 3096 3100 3105 3133 3134 3134 3141 3146 3147 3156", "to_the_nearest_spectators_Å": ["H17–H(l) 2.54", "H15–H(l) 2.57", "H13–H(l) 2.76"], "structure_Å": "Ru1 0.00 0.00 4.17; C2 0.71 -0.95 6.00; H3 1.35 -1.83 6.01; C4 1.15 0.42 5.97; H5 2.18 0.75 5.97; C6 -0.01 1.26 5.95; H7 -0.01 2.34 5.92; C8 -1.17 0.41 5.96; H9 -2.20 0.75 5.95; C10 -0.72 -0.95 5.99; H11 -1.36 -1.83 6.00; C12 1.18 0.36 2.34; H13 2.20 0.71 2.45; C14 0.76 -1.04 2.38; H15 1.40 -1.90 2.54; C16 -0.71 -1.06 2.37; H17 -1.32 -1.94 2.54; C18 -1.18 0.31 2.33; H19 -2.21 0.64 2.44; C20 -0.01 1.20 2.32; H21 -0.03 2.28 2.47; Ru(s) 1.36 -0.87 -0.02; Ru(s) -1.36 -0.87 -0.01; Ru(s) 0.01 1.48 -0.03; H(l) -1.35 -4.00 1.04; H(l) 1.38 -3.99 1.05; H(l) 2.70 3.04 1.05"}, "run_times": ["a search for a fragment's layers with the learned potential PET-MAD (138 atoms): 2,236 s on 16 vCPUs (AMD EPYC).", "anneals by molecular dynamics, and relaxations with a learned potential, and not DFT (112 atoms): 96 s on one shared H100.", "relaxations with a learned potential, and not DFT, 2 runs (112 to 133 atoms): 1 to 2 s each on one shared H100.", "rev-vdW-DF2 relaxation of a slab in our DFT code, 9 runs (112 to 133 atoms): 59 to 2,727 s each on 16 vCPUs (AMD EPYC, Intel Xeon).", "rev-vdW-DF2 single point on a slab in our DFT code, with a search for lower electronic states, 5 runs (112 to 133 atoms): 43 to 1,164 s each on 16 vCPUs (AMD EPYC, Intel Xeon).", "a search for a fragment's poses with the learned potential PET-MAD (121 atoms): 428 s on 16 vCPUs (AMD EPYC).", "a search for a fragment's poses among spectators with the learned potential PET-MAD, 2 runs (133 atoms): 341 to 431 s each on 16 vCPUs (AMD EPYC, Intel Xeon).", "r²SCAN+rVV10 single point on a slab in our DFT code, with a search for lower electronic states, 2 runs (112 to 133 atoms): 320 to 751 s each on 16 vCPUs (AMD EPYC).", "optB88-vdW single point on a slab in our DFT code, with a search for lower electronic states, 2 runs (112 to 133 atoms): 93 to 219 s each on 16 vCPUs (AMD EPYC).", "RPBE single point on a slab in our DFT code, with a search for lower electronic states, 2 runs (112 to 133 atoms): 63 to 165 s each on 16 vCPUs (AMD EPYC, Intel Xeon).", "rev-vdW-DF2 force constants of an adsorbate by finite differences in our DFT code, 4 runs (133 atoms): 1,427 to 2,978 s each on 16 vCPUs (AMD EPYC, Intel Xeon)."]}